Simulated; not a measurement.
{"formula": "ScAuSn", "space_group": "F-43m", "property": "point defect", "of": {"defect": "Sc on Au's site"}, "method": {"name": "r²SCAN supercell at one k-point, searched from several starting structures in PBEsol, corrected for its size, and set against HSE06's band edges", "program": "VASP 6.6.1, with our DFT code for the band edges and the permittivity, and pydefect 0.10.1 for the correction", "known_error": "This sort of defect wasn't checked systematically, but donors' levels deeper than 0.1 eV were 0.4 eV from measured ones on average, and anion vacancies' 0.6 eV; formation energies were 0.5 eV off for Schottky and Frenkel pairs, nearly all in halides, and a like calculation of neutral oxygen vacancies was 0.8 eV off."}, "notes": ["The remaining notes are on the crystal's structure and ground state.", "In an intermetallic compound, boride, carbide or silicide of a transition metal, the gap in r²SCAN can be too wide as well as too narrow.", "With spin–orbit coupling a gap in r²SCAN is usually too narrow, so it needn't be nearer the real one than the gap without."], "caution": "Some of these results are doubtful; see the notes after them.", "values": {"host_band_gap_eV": 0.31, "stable_charges": [0], "further_charges_may_be_stable": true, "transition_levels": [], "formation_energy_with_fermi_level_at_valence_band_top_eV": {"+2": 4.08, "+1": 3.68, "0": 3.62, "-2": 4.4}, "formation_energy_with_fermi_level_in_mid_gap_eV": 3.62, "growth_for_these_energies": {"favours_the_defect": "most", "chemical_potentials_from_elements_at_0_K_eV": {"Sc": -0.7, "Au": -1.01}, "in_equilibrium_with": ["solid ScAu from the Materials Project", "solid Sc₅Sn₃ from the Materials Project"]}, "opposite_growth": {"chemical_potentials_from_elements_at_0_K_eV": {"Sc": -2.29, "Au": -0.16}, "in_equilibrium_with": ["solid ScAu₂ from the Materials Project", "solid AuSn from the Materials Project"], "adds_to_formation_energy_eV": 2.45}}, "structure": {"cell": {"a": 6.464}, "sites": [["Sc", "4a", 0, 0, 0], ["Au", "4c", 0.25, 0.25, 0.25], ["Sn", "4b", 0.5, 0.5, 0.5]], "relaxed_in": "r²SCAN", "starting_structure": "a measured one from the Crystallography Open Database"}, "ground_state": {"method": "r²SCAN", "program": "our DFT code", "energy_above_hull_meV_per_atom": 0, "magnetic_order": "none"}, "notes_on_the_results": {"notes": ["Charges from +2 to −4 were calculated, in a supercell of 48 atoms whose images lie 11.2 Å apart. There, at one mean-value k-point, away from Γ, VASP relaxed 26 defect structures with PBEsol, and then, with r²SCAN, the best at each charge that the defect held. A relaxation stops, often at its first step in the second functional, once it is predicted to gain under 4 meV more in the first or 8 meV in the second, and that gain is counted. One that runs out of steps may have up to 50 meV left. The size correction (after Kumagai and Oba) uses a static permittivity of 19.9.", "Aligned by the mean electrostatic potential, HSE06's valence-band top lies 0.01 eV below r²SCAN's, and its conduction-band bottom 0.07 eV above r²SCAN's, whose gap is 0.23 eV with the supercell's settings. These values leave out spin–orbit coupling, which narrows the ground state's gap by 0.14 eV. Unless it is said below, a deep level stays put while those edges move, so its depth changes by that edge's shift.", "The defect is neutral at every Fermi level, with no level in the gap. No positive state was found to be stable in the gap (though the crossing (+1/0) lies only 0.06 eV inside the valence band). No negative state was found to be stable in the gap (though the crossing (0/−2) lies only 0.09 eV inside the conduction band).", "At a charge of 0, with two unpaired electrons and 46% of the atoms' spin on two Sc, it has 4 Sn at 2.80 Å and 4 Sc at 2.94 Å, where Au had 4 Sc at 2.80 Å and 4 Sn at 2.80 Å.", "Where Sc has a partly filled d or f shell, its levels are less sure, since r²SCAN misplaces such a shell. The spin isn't settled, since with no unpaired electrons the charge of 0 lies only about 0.10 eV higher than with two. At a charge of −2 a state with two unpaired electrons lay lowest in PBEsol, but had some of its charge in a band. So the one that was kept, with no unpaired electrons, may be an excited state, and that charge more stable than it seems. At a charge of −4 a state with four unpaired electrons lay lowest in PBEsol, but had some of its charge in a band. So the one that was kept, with no unpaired electrons, may be an excited state, and that charge more stable than it seems.", "With the Fermi level at the valence-band top, the formation energy is 6.03 eV at a charge of −4. By these runs that charge is never stable, and in a larger cell the defect may not keep it.", "At a charge of +2 and −2, where it isn't stable, the last carriers may be the band's own, which only so small a cell holds near the defect. Each charge's spin was chosen at a k-point that splits degenerate levels, and in PBEsol unless another came close there, so a higher one may be the true one. Only the nearest neighbours are listed, so longer bonds may be left out."]}, "run_times": {"this_property": ["Our DFT code, r²SCAN single point (3 atoms, 5×5×5 k-mesh): 7 s on 4 vCPUs (AMD EPYC).", "Our DFT code, HSE06 single point with band energies (3 atoms, 6×6×6 k-mesh, bands at 1 k-point): 11 s on 16 vCPUs (AMD EPYC).", "Our DFT code, r²SCAN single point with band energies (3 atoms, 7×7×7 k-mesh, bands at 4 k-points): 8 s on 4 vCPUs (AMD EPYC).", "Our DFT code, r²SCAN DFPT Γ-point phonons, permittivity and Born charges with their ground state (3 atoms, 7×7×7 k-mesh, further k-points of its own for the field's response): 19 s on 4 vCPUs (AMD EPYC).", "pydefect, finite-size charge corrections, 28 runs: 2 to 3 s each on 4 vCPUs (AMD EPYC), summing to 65 s.", "Its runs, timed or not, include those on the perfect crystal, and any on an element, but not those behind its hull of competing phases."]}}